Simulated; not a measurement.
{"formula": "BiI3", "space_group": "R-3", "property": "an insulator's gap by self-consistent GW, the same whatever the starting functional", "method": {"name": "QSGW, starting from the crystal as relaxed in r²SCAN+rVV10", "program": "VASP 6.6.1; our DFT code", "as_run": ["QSGW, by VASP on top of our DFT code's G₀W₀, on the structure that r²SCAN+rVV10 relaxed in our DFT code, without spin–orbit coupling or phonons. Starting from HSE06, the levels and orbitals are iterated in both G and the screening."], "by_quantity": ["band gap, least direct gap: QSGW"], "in_general": "Quasiparticle self-consistent GW iterates the levels and orbitals until they reproduce themselves, so it doesn't depend on the starting functional. Its screening lacks the attraction between electrons and holes and is too weak, so its gaps were 0.55 eV wider than measured ones on average over 154 crystals (Großmann and colleagues, 2025). Spin–orbit coupling and phonons, which both narrow gaps, are left out. Our DFT code calculates the first step and VASP the further cycles. Our own scripts extrapolate the first step in plane waves and k-points, add the cycles' change, corrected for their coarse mesh, and interpolate onto denser bands."}, "notes": ["QSGW, by VASP on top of our DFT code's G₀W₀, on the structure that r²SCAN+rVV10 relaxed in our DFT code, without spin–orbit coupling or phonons. Starting from HSE06, the levels and orbitals are iterated in both G and the screening."], "values": {"band_gap_by_QSGW_in_eV": 3.9, "least_direct_gap_by_QSGW_in_eV": 3.93}, "structure": {"cell": {"a": 7.55, "c": 20.871}, "sites": [["Bi", "6c", 0, 0, 0.1666], ["I", "18f", 0.0033, 0.3353, 0.9198]], "relaxed_in": "r²SCAN+rVV10", "starting_structure": "a measured one from the Crystallography Open Database"}, "notes_on_the_results": {"notes": ["Band gap by QSGW: 3.90 eV, indirect, from a point near k = (0.04, 0.06, 1.01) to the zone-boundary point k = (0, 0, 1.5). At their nearest, the two edges' k-points lie 0.17 Å⁻¹ apart. The least direct gap is 3.93 eV, at the zone-boundary point k = (0, 0, 1.5). Other k-points, in another valley or along a flat band, lie so near an edge in energy that whether the gap is direct is too close to tell. Taken at face value, the conduction band is 0.04 eV higher at a point near k = (0, 0, 0.5) than at the zone-boundary point k = (0, 0, 1.5). Here k is in the reciprocal axes of the conventional cell.", "Between the two edge states HSE06 gives a gap of 3.09 eV, one step of GW from it gives 3.66 and QSGW gives 3.90.", "Spin–orbit coupling narrows r²SCAN's gap by 1.23 eV, which isn't included."], "on_the_method": {"caveats": ["The numerical error is about ±0.21 eV, its largest part from interpolating between the mesh's k-points."], "uncertainty_of_the_calculation": {"band gap": "0.21 eV"}}}, "run_times": {"this_calculation": ["Our DFT code, G₀W₀@HSE06 quasiparticle energies with their ground state (8 atoms, 2×2×2 k-mesh, 846 bands, 100 eV screening cutoff): 61 s on 4 vCPUs (AMD EPYC).", "Our DFT code, G₀W₀@HSE06 quasiparticle energies with their ground state (8 atoms, 16 k-points, 846 bands, 100 eV screening cutoff): 26 s on 16 vCPUs (AMD EPYC).", "Our DFT code, G₀W₀@r²SCAN quasiparticle energies with their ground state, 3 runs (8 atoms, 1 k-point): from 7 s (846 bands, 100 eV screening cutoff) to 20 s (1,727 bands, 165 eV screening cutoff) on 4 vCPUs (AMD EPYC), summing to 38 s.", "Our DFT code, G₀W₀@r²SCAN quasiparticle energies with their ground state (8 atoms, 1 k-point, 3,343 bands, 260 eV screening cutoff): 40 s on 16 vCPUs (Intel Xeon).", "Our DFT code, r²SCAN+rVV10 single point with band energies (8 atoms, 3×3×3 k-mesh, bands at 2 k-points): 6 s on 4 vCPUs (AMD EPYC).", "Our DFT code, r²SCAN single point, 2 runs (8 atoms): 5 s (3×3×3 k-mesh) and 10 s (5×5×5 k-mesh) on 4 vCPUs (AMD EPYC).", "Our DFT code, r²SCAN single point with band energies, 4 runs (8 atoms, 3×3×3 k-mesh): from 5 s (bands at 4 k-points) to 12 s (bands at 52 k-points) on 4 vCPUs (AMD EPYC), summing to 37 s.", "Our DFT code, r²SCAN+SOC single point with band energies (8 atoms, 3×3×3 k-mesh, with a search for the band edges over many further k-points): 12 s on 16 vCPUs (AMD EPYC)."]}}